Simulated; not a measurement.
{"formula": "Li4Sc3TaS8", "space_group": "R-3m", "property": "band gap", "method": {"name": "HSE06, without phonons or spin–orbit coupling", "program": "dft", "known_error": "In our tests HSE06 left no gap in two magnets that are measured to have one of about 1 eV or more."}, "notes": ["The calculation keeps the crystal's symmetry, so it could miss a gap that needs orbitals or charges to order, or atoms to pair.", "Spin–orbit coupling, which is left out, can open a gap in a partly filled 4d or 5d shell.", "An atomic sphere holds only a third to three quarters of a 4d or 5d ion's spin.", "The remaining notes are on the crystal's structure and ground state.", "The magnetic orders were compared without spin–orbit coupling, which is strong on Ta, and can change which is lowest.", "r²SCAN can give a metal moments that are too large, or that the real one lacks, and can choose the wrong order."], "caution": "Some of these results are doubtful; see the notes after them.", "values": {"band_gap_eV": 0.0, "sizes_of_the_largest_moments_within_atomic_spheres_μB": {"Ta": 0.85}}, "structure": {"cell": {"a": 7.264, "c": 18.331}, "sites": [["Li", "3a", 0, 0, 0], ["Li", "9e", 0.5, 0, 0], ["Sc", "9d", 0.5, 0, 0.5], ["Ta", "3b", 0, 0, 0.5], ["S", "6c", 0, 0, 0.2475], ["S", "18h", 0.1631, 0.8369, 0.5804]], "relaxed_in": "r²SCAN", "starting_structure": "a calculated one from the Alexandria database"}, "ground_state": {"method": "r²SCAN", "program": "dft", "energy_above_hull_meV_per_atom": 84, "band_gap_eV": 0.0, "band_gap_with_spin_orbit_eV": 0.0, "magnetic_order": "antiferromagnetic"}, "notes_on_the_results": {"notes": ["HSE06's state is the lower of two that were found with the d or f orbitals filled differently, by 3 meV per atom.", "The remaining notes are on the crystal's structure and ground state.", "The ground state's Fermi level lies about 0.6 eV above a gap of about 1.3 eV, with 4 electrons between them for every 32 atoms."]}, "run_times": {"this_property": ["HSE06 single point with band energies, 2 runs (32 atoms, 30 k-points, bands at 9 k-points, spin-polarised): 3.6 to 5.0 min each on 32 vCPUs (Intel Xeon).", "PBEsol+U single point, 8 runs (32 atoms, 4 k-points, spin-polarised): 11 to 51 s each on 4 vCPUs (Intel Xeon), summing to 4.1 min.", "PBEsol+U search for the lowest filling of the orbitals (32 atoms, 4 k-points, spin-polarised, light settings): 10 min on 4 vCPUs (Intel Xeon).", "Together these used 5.6 vCPU-hours."]}}